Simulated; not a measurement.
{"formula": "Pd3AgZn12", "space_group": "P4/mmm", "property": "electric field gradients and quadrupole couplings", "method": {"name": "r²SCAN", "program": "dft", "known_error": "In our tests on 74 crystals, 83 quadrupole couplings of various elements lay typically 10% from the measured ones, and within 25% four times in five, though small ones can be far off."}, "caution": "Some of these results are doubtful; see the notes after them.", "values": {"sites": null}, "structure": {"cell": {"a": 3.832, "c": 15.348}, "sites": [["Pd", "1a", 0, 0, 0], ["Pd", "2g", 0, 0, 0.2474], ["Ag", "1b", 0, 0, 0.5], ["Zn", "1c", 0.5, 0.5, 0], ["Zn", "1d", 0.5, 0.5, 0.5], ["Zn", "2h", 0.5, 0.5, 0.2462], ["Zn", "4i", 0, 0.5, 0.1233], ["Zn", "4i", 0, 0.5, 0.37]], "relaxed_in": "r²SCAN", "starting_structure": "a calculated one from the Alexandria database"}, "ground_state": {"method": "r²SCAN", "program": "dft", "energy_above_hull_meV_per_atom": 30, "magnetic_order": "none"}, "notes_on_the_results": {"notes": ["The gradients are for atoms at rest. Vzz is the tensor's principal value of largest size, in 10²¹ V/m², and η its asymmetry. C_Q is the size of eQVzz/h, for ⁶⁷Zn, which has spin 5/2 and Q = +122 mb (Stone, IAEA, INDC(NDS)-0833, 2021). A site's number counts its element's sites in the structure's order. None is given as a value, since a gradient at Zn didn't settle.", "At Zn1, Vzz = +1.76 along c and η = 0, so ⁶⁷Zn has C_Q = 5.18 MHz and its highest NQR line at 1.55 MHz.", "The gradient at Zn2 didn't settle, since its Vzz of about −0.20 changes by 0.12 on a coarser mesh of k-points.", "At Zn3, Vzz = +2.17 along c and η = 0, so ⁶⁷Zn has C_Q = 6.41 MHz and its highest NQR line at 1.92 MHz. A coarser mesh of k-points changes it by 5%.", "At Zn4, Vzz = +1.88 at right angles to c and η = 0.06, so ⁶⁷Zn has C_Q = 5.54 MHz and its highest NQR line at 1.66 MHz. A coarser mesh of k-points changes it by 5%.", "At Zn5, Vzz = +1.23 at right angles to c and η = 0.07, so ⁶⁷Zn has C_Q = 3.62 MHz and its highest NQR line at 1.08 MHz.", "Vzz at other sites: Pd1 −0.09, Pd2 −0.39, Ag +0.89. Vzz at Pd2 is unsure, since it changes much with the k-points.", "At another element's site that isn't called unsure, a coarser mesh of k-points may change the gradient by up to a quarter, or by 0.04 × 10²¹ V/m² where it is small."]}, "run_times": {"this_property": ["r²SCAN single point with electric field gradients (16 atoms, 864 k-points): 17 s on 16 vCPUs (AMD EPYC).", "r²SCAN single point with electric field gradients (16 atoms, 392 k-points): 38 s on 4 vCPUs (AMD EPYC).", "Together these used 7.1 vCPU-minutes."]}}